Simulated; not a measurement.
{"formula": "Cd4SeS3", "space_group": "R3m", "property": "point defect", "of": {"defect": "F on S's site", "site": ["S", "3a", 0, 0, 0.5582]}, "method": {"name": "HSE06 supercell at one k-point, with the atoms held where r²SCAN+rVV10 left them after a search in PBEsol, and corrected for its size", "program": "VASP 6.6.1, with our DFT code for the band gap and the permittivities, and pydefect 0.10.1 for the correction", "known_error": "Twenty donors' levels were 0.13 eV from measured ones on average, but the eight deeper than 0.1 eV were 0.3 off and the worst 1.2."}, "notes": ["Only the nearest neighbours are listed, so longer bonds may be left out.", "A shallow level's depth isn't the hybrid's own, since the model takes its mass and permittivity from the study in r²SCAN.", "The remaining notes are on the crystal's structure and ground state.", "The gap in r²SCAN+rVV10 is typically 20 to 30% too narrow, by our tests."], "caution": "Some of these results are doubtful; see the notes after them.", "values": {"host_band_gap_eV": 1.71, "stable_charges": [1, 0], "transition_levels": [{"charges": "+1/0", "above_valence_band_eV": 1.69, "below_conduction_band_eV": 0.02, "kind": "shallow donor"}]}, "structure": {"cell": {"a": 4.179, "c": 40.993}, "sites": [["Cd", "3a", 0, 0, 0], ["Cd", "3a", 0, 0, 0.2447], ["Cd", "3a", 0, 0, 0.4964], ["Cd", "3a", 0, 0, 0.7481], ["Se", "3a", 0, 0, 0.3091], ["S", "3a", 0, 0, 0.0617], ["S", "3a", 0, 0, 0.5582], ["S", "3a", 0, 0, 0.8099]], "relaxed_in": "r²SCAN+rVV10", "starting_structure": "a calculated one from the Alexandria database"}, "ground_state": {"method": "r²SCAN+rVV10", "program": "our DFT code", "energy_above_hull_meV_per_atom": 7, "magnetic_order": "none"}, "notes_on_the_results": {"notes": ["Charges from +1 to −1 were calculated, in a supercell of 56 atoms whose images lie 11.1 Å apart. There, at one mean-value k-point, away from Γ, VASP relaxed twelve defect structures with PBEsol, and then, with r²SCAN+rVV10, the best at each charge that the defect held. A relaxation stops, often at its first step in the second functional, once it is predicted to gain under 4 meV more in the first or 8 meV in the second, and that gain is counted. One that runs out of steps may have up to 50 meV left. The size correction (after Kumagai and Oba) uses a static permittivity of 9.2. Of three sites it is on the one that is lowest at a charge of +1, by 0.02 and 0.06 eV in PBEsol. Its other charges were started only there, and on another site its levels may differ.", "VASP then ran HSE06 on three of the defect's structures and on the perfect cell, with the atoms held. Those are the states that were stable in r²SCAN or might become so, and the hybrid hasn't tested any other charge. The valence-band top is the perfect cell's highest level, moved by r²SCAN's step from its k-point to the true top, and the gap of 1.7 eV is HSE06's by our DFT code.", "As the Fermi level rises through the gap, the defect's charge goes from +1 to 0. (+1/0) is shallow: no deeper state of its electron was found, and a hydrogen-like model with a calculated band mass of 0.15 free-electron masses binds it by roughly 0.024 eV. No negative state was found to be stable in the gap (though the crossing (+1/−1) lies only 0.21 eV inside the conduction band).", "Counting from the valence-band top, the study from r²SCAN+rVV10's energies, in the same gap, has (+1/0) shallow, about 0.024 eV from the conduction-band bottom by a hydrogen-like model; (0/−1) at 1.69 eV.", "At a charge of +1, it has 3 Cd at 2.35 to 2.39 Å, where S had 4 Cd at 2.54 Å (of which 1 Cd is now 3.62 Å away), and lies 0.5 Å off the site.", "The remaining notes are on the crystal's structure and ground state.", "Another structure of this formula, one from Alexandria in space group Pmn2_1, lies 5 meV per atom below the crystal."]}, "run_times": {"this_property": ["Our DFT code, r²SCAN single point, 2 runs (8 atoms): 6 s (64 k-points) and 13 s (196 k-points) on 4 vCPUs (AMD EPYC).", "Our DFT code, r²SCAN single point with band energies, 3 runs (8 atoms): from 8 s (64 k-points, bands at 7 k-points) to 15 s (64 k-points, bands at 41 k-points) on 4 vCPUs (AMD EPYC), summing to 33 s.", "Our DFT code, HSE06 single point (8 atoms, 100 k-points): 40 s on 16 vCPUs (AMD EPYC).", "Our DFT code, r²SCAN DFPT Γ-point phonons, permittivity and Born charges with their ground state (8 atoms, 128 k-points, 432-point k-mesh for the density and further k-points of its own for the field's response): 83 s on 16 vCPUs (AMD EPYC).", "pydefect, finite-size charge corrections, 16 runs: 2 to 3 s each on 4 vCPUs, summing to 36 s.", "Its runs, timed or not, include those on the perfect crystal, and the semilocal search for the defect's structures."]}}